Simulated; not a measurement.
{"formula": "LuFe6Sn6", "space_group": "P6/mmm", "property": "magnetocrystalline anisotropy and orbital moments", "method": {"name": "r²SCAN with spin–orbit coupling, in the projected form, by second variation, summed by tetrahedra, without the spins' canting", "program": "dft", "known_error": "On 20 ferromagnetic metals in our tests, given their measured structures and orders, it had the measured easy direction for 16 and the anisotropy constant within a factor of two for 10, but another order can reverse its sign. r²SCAN has no unique form for spins that can tilt. On 60 random magnets with small cells, in the DFT code but with smearing, older PAW data and coarser k-meshes, the spin–orbit part in its multicollinear form, which we trust less, differed from the projected form's by a median of 21%, and had the other sign for 6."}, "notes": ["The anisotropy is for 0 K, and includes the dipolar energy. We haven't tested the orbital moments against measurements.", "An element's sites are numbered as they come in the structure.", "The remaining notes are on the crystal's structure and ground state.", "r²SCAN puts the magnetic metals Cr, Fe and Co too low in energy beside many of their compounds, so one that has been made can seem unstable, most of all where that element is among its competing phases. r²SCAN puts grey tin, the reference for Sn, about 0.1 eV per atom too far below white tin, the metal (against the real difference in Mehl et al., arXiv:2010.07168). So a metal's formation energy can be about 0.1 eV too high for each Sn atom, as our fit to measured intermetallics also finds, with a wide scatter. That changes its energy above the hull only where elemental Sn is a competing phase.", "r²SCAN can give a metal moments that are too large, or that the real one lacks, and can choose the wrong order."], "values": {"anisotropy_constant_MJ_per_m3": -1.56, "anisotropy_energy_meV_per_magnetic_atom": -0.37, "easy_plane_at_right_angles_to": "c", "direction_is_clear_of_the_k_point_error": true, "orbital_moments_μB": {"spins along c": {"Fe": 0.081, "Sn3": 0.0}, "spins along a": {"Fe": 0.082, "Sn3": 0.005}}}, "structure": {"cell": {"a": 5.395, "c": 8.932}, "sites": [["Lu", "1a", 0, 0, 0], ["Fe", "6i", 0.5, 0, 0.2468], ["Sn", "2c", "1/3", "2/3", 0], ["Sn", "2d", "1/3", "2/3", 0.5], ["Sn", "2e", 0, 0, 0.3347]], "relaxed_in": "r²SCAN", "starting_structure": "a calculated one from the Materials Project"}, "ground_state": {"method": "r²SCAN", "program": "dft", "energy_above_hull_meV_per_atom": 59, "magnetic_order": "antiferromagnetic"}, "notes_on_the_results": {"notes": ["In the calculated order, spins are parallel out to 2.70 Å, and opposed in all of the Fe–Fe pairs at 4.41 Å and in all at 4.52 Å. The real crystal's pattern can be another.", "Spin–orbit coupling is added to the collinear state by second variation. In r²SCAN the spin moments within atomic spheres are Fe ±2.71, Sn3 ±0.03 μB.", "The spins lie in the plane at right angles to c. Along c they cost 0.366 meV per magnetic atom more, so K = −1.56 MJ/m³, to within about 0.06 from the k-points and how they are summed.", "In meV per magnetic atom, the energy along a less that along c is made of −0.268 from spin–orbit coupling in second variation with smearing, +0.009 from removing the smearing and −0.107 from the dipolar fields between the atoms (without a sample's shape). Half the change in each element's spin–orbit energy is Lu −0.042, Fe +0.057, Sn −0.279. That splits what two elements cause together equally between them, and would add up to the first part if second order were exact.", "Orbital moments are means over a site's atoms, projected on orthogonalised (Löwdin) atomic orbitals, in second variation, and positive where parallel to the atom's spin.", "The dipolar part is summed over the spin density of the run without spin–orbit coupling. It leaves out each atom's field on itself, taking an atom to be all the points that lie nearest to it. With touching spheres as the atoms, it would be −0.106 meV per magnetic atom, in place of −0.107.", "In its projected form, r²SCAN sees the spin density only along the direction that is being tested, so a tilt of the spins away from that direction has no exchange field. Symmetry lets the spins cant when they lie along some of these directions. The projected form leaves out the energy of that canting, which can exceed the whole anisotropy, and reverse its sign.", "The finest k-mesh has 1,960 points. The directions' energies are summed on it by tetrahedra, which have no smearing but converge more slowly with the k-mesh. The density, the spin and orbital moments and the elements' shares have a Gaussian smearing of 0.1 eV. The PAW data and the cutoff, of 561 eV, are the defaults of the DFT code."]}, "run_times": {"this_property": ["r²SCAN single point (13 atoms, 245 k-points, spin-polarised): 88 s on 4 vCPUs (Intel Xeon).", "NumPy and SciPy, dipolar sum over the spin density: 17 s on 4 vCPUs (Intel Xeon).", "r²SCAN single point with force-theorem magnetic anisotropy, continued from the converged state (13 atoms, 245 k-points, 1,960-point k-mesh for the non-self-consistent bands, spin-polarised): 17 min on 4 vCPUs (Intel Xeon).", "Together these used 73 vCPU-minutes."]}}